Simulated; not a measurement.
{"formula": "YCu2In", "space_group": "Fm-3m", "property": "plasma frequency and Fermi velocity", "method": {"name": "r²SCAN", "program": "The DFT code and BoltzTraP2 26.3.1", "known_error": "In our tests on 28 metals, its plasma frequencies missed the measured ones by 13% in the median and were mostly too high, most of all in the magnets Fe and FeSn, at 1.7 and 2.6 times the measured."}, "notes": ["BoltzTraP2 interpolated the bands from 256 irreducible k-points. The sums over the Fermi surface are at 300 K, without spin–orbit coupling. The plasma frequency is Drude's, unscreened. All electrons are taken to have one mean free path λ, which isn't calculated. Correlations that make electrons heavier are left out."], "values": {"plasma_frequency_eV": 5.08, "rms_fermi_velocity_1e5_m_per_s": 7.25, "resistivity_times_mean_free_path_1e-16_ohm_m2": 14.6}, "structure": {"cell": {"a": 6.596}, "sites": [["Y", "4a", 0, 0, 0], ["Cu", "8c", 0.25, 0.25, 0.25], ["In", "4b", 0.5, 0.5, 0.5]], "relaxed_in": "r²SCAN", "starting_structure": "a measured one from the Crystallography Open Database"}, "ground_state": {"method": "r²SCAN", "program": "dft", "energy_above_hull_meV_per_atom": 42, "magnetic_order": "none"}, "run_times": {"this_property": ["r²SCAN single point with band energies, 5 runs (4 atoms, 9×9×9 k-mesh): from 5 s (bands at 45 k-points) to 12 s (bands at 320 k-points) on 4 vCPUs, summing to 42 s.", "BoltzTraP2, band interpolation and Boltzmann transport, 3 runs (4 atoms, 4 bands): from 5 s (45 irreducible k-points) to 6 s (256 irreducible k-points) on 4 vCPUs (AMD EPYC), summing to 16 s.", "Together these used 3.9 vCPU-minutes."]}}